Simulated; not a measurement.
{"formula": "Rh5In4Ga", "space_group": "P4/mmm", "property": "electric field gradients and quadrupole couplings", "method": {"name": "r²SCAN", "program": "dft", "known_error": "In our tests on 74 crystals, 83 quadrupole couplings of various elements lay typically 10% from the measured ones, and within 25% four times in five, though small ones can be far off."}, "notes": ["The gradients are for atoms at rest. Vzz is the tensor's principal value of largest size. A coupling is the size of eQVzz/h, for the isotope's tabulated quadrupole moment Q (Stone, IAEA, INDC(NDS)-0833, 2021). A site's number counts its element's sites in the structure's order.", "Spin–orbit coupling is left out, which can move the gradients at and beside In. In our tests it moved some heavy elements' by next to nothing, and Bi's in Bi₂Se₃ by over half."], "structure": {"cell": {"a": 3.087, "c": 16.644}, "sites": [["Rh", "1a", 0, 0, 0], ["Rh", "2g", 0, 0, 0.2068], ["Rh", "2g", 0, 0, 0.4134], ["In", "2h", 0.5, 0.5, 0.1029], ["In", "2h", 0.5, 0.5, 0.3078], ["Ga", "1d", 0.5, 0.5, 0.5]], "relaxed_in": "r²SCAN", "starting_structure": "a calculated one from the Alexandria database"}, "values": {"sites": {"Rh1": {"Vzz_1e21_V_per_m2": 3.14, "asymmetry": 0.0}, "Rh2": {"Vzz_1e21_V_per_m2": 3.32, "asymmetry": 0.0}, "Rh3": {"Vzz_1e21_V_per_m2": -1.24, "asymmetry": 0.0}, "In1": {"Vzz_1e21_V_per_m2": -3.11, "asymmetry": 0.0, "isotope": "115In", "quadrupole_coupling_size_MHz": 58.0, "highest_NQR_line_MHz": 9.67}, "In2": {"Vzz_1e21_V_per_m2": -1.46, "asymmetry": 0.0, "isotope": "115In", "quadrupole_coupling_size_MHz": 27.3, "highest_NQR_line_MHz": 4.56}, "Ga": {"Vzz_1e21_V_per_m2": -0.88, "asymmetry": 0.0, "Vzz_axis": "along c", "isotope": "69Ga", "quadrupole_coupling_size_MHz": 3.63, "highest_NQR_line_MHz": 1.82}}}, "ground_state": {"method": "r²SCAN", "program": "dft", "energy_above_hull_meV_per_atom": 6, "magnetic_order": "none"}, "notes_on_the_results": {"notes": ["By Löwdin's projections, Ga's p orbital along the axis of Vzz holds 0.74 electrons, and the two across it 0.71 each on average. These counts move charge from anions to cations, so they compare only between sites with like neighbours, and to about 0.03 electron. In our tests an imbalance of under 0.2 electron followed the gradient poorly.", "At Rh1, Rh2, Rh3, In1 and In2, a coarser mesh of k-points may change the gradient by up to a quarter, or by 0.04 × 10²¹ V/m² where it is small."]}, "run_times": {"this_property": ["r²SCAN single point with electric field gradients (10 atoms, 2,646 k-points): 18 s on 16 vCPUs (AMD EPYC).", "r²SCAN single point with electric field gradients (10 atoms, 1,156 k-points): 35 s on 4 vCPUs (AMD EPYC).", "r²SCAN single point (10 atoms, 512 k-points): 28 s on 4 vCPUs (AMD EPYC).", "Together these used 9.0 vCPU-minutes."]}}